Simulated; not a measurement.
{"formula": "HgBeTe2", "space_group": "P-4m2", "property": "refractive index and optical absorption", "method": {"name": "r²SCAN+rVV10 by independent particles, moved to HSE06's gap, without excitons, local fields, phonons or spin–orbit coupling", "program": "dft", "known_error": "In our tests on 54 crystals with direct gaps over 1.2 eV, it missed the refractive index measured below the gap by 3% on average, while Abbe numbers were about a quarter too high, and absorption near the edge was often only half the measured."}, "notes": ["If p, d or f levels of Hg and Te form a band edge, spin–orbit coupling mixes them, which can shrink the spread between polarisations.", "The onsets share the error of HSE06's gap. In our tests on 150 semiconductors to which it gave 1 to 4 eV, HSE06 missed the measured gap by 0.3 eV on average, and was up to about 1 eV too narrow in ionic ones.", "The remaining notes are on the crystal's structure and ground state.", "Without spin–orbit coupling, a narrow gap in r²SCAN+rVV10 of a compound of Sb, Te, Hg or Tl can be too wide as well as too narrow.", "With spin–orbit coupling a gap in r²SCAN+rVV10 is usually too narrow, so it needn't be nearer the real one than the gap without."], "caution": "Some of these results are doubtful; see the notes after them.", "structure": {"cell": {"a": 4.238, "c": 6.248}, "sites": [["Hg", "1a", 0, 0, 0], ["Be", "1c", 0.5, 0.5, 0.5], ["Te", "2g", 0, 0.5, 0.2919]], "relaxed_in": "r²SCAN+rVV10", "starting_structure": "a calculated one from the Open Quantum Materials Database"}, "values": {"refractive_index_at_long_wavelengths": 3.0, "electronic_permittivity": 8.98, "refractive_index_at_589_nm": 3.52, "refractive_index_at_589_nm_by_polarisation": {"across c": 3.5, "along c": 3.59}, "birefringence_at_long_wavelengths": 0.096, "birefringence_at_589_nm": 0.097, "abbe_number": null, "onset_of_direct_absorption_at_1_per_μm_eV": 1.58, "onset_above_band_gap_eV": 0.37, "onset_of_direct_absorption_at_10_per_μm_eV": 2.41, "direct_absorption_at_589_nm_per_μm": 5.9, "efficiency_of_an_ideal_solar_cell_0.5_μm_thick_by_direct_absorption_percent": 21.1}, "ground_state": {"method": "r²SCAN+rVV10", "program": "dft", "energy_above_hull_meV_per_atom": 52, "magnetic_order": "none"}, "notes_on_the_results": {"notes": ["Every transition is moved up by 0.42 eV, which makes the least direct gap 1.53 eV, as in HSE06. The band gap in HSE06 is 1.21 eV, and without phonons nothing is absorbed between the two.", "The transition across r²SCAN+rVV10's least direct gap, at Γ, is allowed: its Kane energy 2|p|²/m is 7.69 eV, as a mean over polarisations (12 across c and 0.00 along c). That is summed over the 2 transitions within about 0.03 eV of the lowest.", "Some polarisation reaches 1 per μm at 1.56 eV, and at 2.14 eV all of them do, a spread of 0.58 eV. By axis, it is first reached at 1.56 eV across c and 2.14 eV along c.", "Up to 9 eV, the mean ε₂, smoothed by 0.1 eV, has peaks of 12 at 3.3 eV, 13 at 4.0 eV and 13 at 6.0 eV.", "Light of 589 nm lies above the direct gap, so the index there is the real part of a complex one, which we haven't tested and which can change fast with the wavelength. The mean index rises by 0.2927 from 656 to 486 nm, for an Abbe number of 8.6, which doesn't count, since the crystal absorbs at or near those wavelengths.", "Sunlight (AM1.5G) offers 39.5 mA/cm² above the band gap of 1.21 eV, of which a film 500 nm thick on a mirror, with no reflection at its front, absorbs 25.3 by direct transitions. With only the radiative loss of a perfect absorber with that gap, a film's efficiency would be 21.1%. With so indirect a gap a real film also absorbs with a phonon's help, as silicon does, and could be far more efficient.", "Spin–orbit coupling, which is left out, narrows the least direct gap by 0.29 eV, and may move the onsets by as much. The absorption at 589 nm could then be much stronger."]}, "run_times": {"this_property": ["HSE06 single point with band energies (4 atoms, 245 k-points, bands at 3 k-points): 22 s on 16 vCPUs (AMD EPYC).", "r²SCAN+rVV10 single point with independent-particle optics, 2 runs (4 atoms, 294 k-points): 9 s (1 k-point for the optics, 7 empty bands) and 1.8 min (21 empty bands, k·p interpolation between the k-points) on 4 vCPUs.", "Together these used 14 vCPU-minutes."]}}